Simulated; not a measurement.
{"material": "amorphous Si₉₁B₉ oxide", "family": "silicate glasses and oxynitrides", "design": {"base": "Si", "second": "B", "second_percent": 9, "third": null, "third_percent": 0, "fourth": null, "fourth_percent": 0, "nitrogen": 0}, "nominal_atomic_percent": {"B": 3.05, "O": 66.16, "Si": 30.8}, "method": "One cell of this glass, which learned potentials quenched from the melt and DFT then relaxed. One cell's values scatter about the glass's. Springs kept the hot anions from pairing. So fast a quench leaves more disorder than a real glass has, and the composition may really crystallise or unmix. VASP then calculated the cells in r²SCAN+rVV10 at one k-point, without spin. A cell counts as relaxed if no force is over 0.15 eV/Å. A learned potential proposes how the ions follow a strain or a field, and directions in which it slides are pinned. That can leave one cell's modulus a fifth too high. The moduli are Voigt's averages, an upper bound. Neighbours are counted within 1.32 times the cation's usual distance to its three nearest anions, and their means are over the cations. The mean bond length averages each kind of bond's median. The formation energy is from the elements' crystals and molecules, whose runs had their own cutoff and k-meshes, with no correction. The electrons' responses are plain r²SCAN's. The spectrum is of independent electrons on a finer mesh, with the empty bands raised by HSE06's shift. Tauc's line is fitted where α is 30,000 to 200,000 per cm, and no gap is given where it ends well below the cells' lowest transitions. The index is at 633 nm, from ε∞ in a finite field, with that spectrum's dispersion.", "check_against_measurements": {"summary": "Against measurements on dense films and bulk glasses of oxides and oxynitrides, this method's mean error, and its root-mean-square error in a change, were: density 1% low and 5% (45 cases); Young's modulus 18% low and 21% (29 cases); index 1% high and 3% (34 cases); dielectric constant κ 3% low and 37% (76 cases); Tauc gap 13% low and 23% (31 cases, and 1 with no value). Over amorphous materials of all sorts, they were 1% high and 2% for 50 bond lengths, and 1% high and 13% for 53 coordination numbers. No formation energy or thermal conductivity was compared.", "properties": {"density": {"bar": "met", "least_change_taken_as_resolved": "12%"}, "Young's modulus": {"bar": "missed, with an error in a change of 21% (23% among films), against a bar of 11% and 64% for predicting no change", "least_change_taken_as_resolved": "26%"}, "refractive index": {"bar": "missed, with an error in a change of 4.1% among films, against a bar of 3.5% and 19% for predicting no change", "least_change_taken_as_resolved": "7%"}, "dielectric constant κ": {"bar": "missed, with an error in a change of 37% (45% among films), against a bar of 15% and 90% for predicting no change", "least_change_taken_as_resolved": "57%"}, "Tauc gap": {"bar": "missed, with an error in a change of 23%, against a bar of 9% and 39% for predicting no change", "least_change_taken_as_resolved": "26%"}, "mean bond length": {"bar": "missed, with an error in a change of 2.7% among films, against a bar of 2% and 22% for predicting no change", "least_change_taken_as_resolved": "4%"}, "mean coordination number": {"bar": "missed, with an error in a change of 13% (15% among films), against a bar of 10% and 69% for predicting no change", "least_change_taken_as_resolved": "17%"}}}, "atoms_in_the_cell": {"B": 4, "O": 68, "Si": 31}, "density_g_per_cm3": 2.315, "youngs_modulus_gpa": 71.834, "mean_coordination": 3.886, "mean_bond_length_angstrom": 1.597, "formation_energy_ev_per_atom": -2.934, "static_dielectric_constant": 3.927, "refractive_index": 1.489, "tauc_gap_ev": 8.322, "bulk_modulus_gpa": 47.781, "shear_modulus_gpa": 28.747, "electronic_dielectric_constant": 2.196, "hse06_gap_between_levels_at_gamma_ev": 7.352, "failures": [], "structure_from_the_learned_potential": {"cubic_cell_side_angstrom": 11.302, "positions_angstrom": {"B": [[6.301, 10.313, 10.877], [3.195, 8.756, 0.559], [2.823, 4.808, 1.115], [2.81, 7.862, 8.823]], "O": [[8.17, 7.63, 6.171], [10.202, 6.218, 6.234], [1.518, 10.187, 3.46], [2.607, 3.487, 1.442], [5.773, 11.063, 0.593], [7.78, 4.698, 5.836], [3.775, 1.194, 10.92], [3.918, 5.432, 1.641], [5.444, 9.896, 9.886], [3.297, 10.116, 0.815], [7.896, 10.726, 5.011], [7.992, 2.59, 8.243], [3.332, 2.739, 8.753], [1.957, 5.486, 0.289], [1.927, 7.987, 5.143], [8.928, 9.117, 3.244], [8.233, 6.959, 1.892], [3.961, 9.387, 3.931], [0.825, 5.629, 4.002], [1.433, 1.945, 6.999], [6.208, 6.024, 0.688], [3.961, 1.158, 2.111], [8.54, 10.614, 7.59], [6.626, 0.994, 6.715], [5.56, 1.48, 9.017], [11.203, 11.212, 7.583], [2.343, 7.612, 2.867], [4.169, 7.79, 8.961], [2.211, 8.982, 8.298], [10.014, 4.898, 9.157], [9.688, 8.894, 0.728], [5.842, 3.554, 7.407], [10.621, 7.214, 2.68], [1.122, 3.955, 8.698], [10.434, 2.321, 8.619], [9.611, 5.001, 4.063], [3.09, 0.181, 8.705], [9.183, 1.376, 6.266], [1.986, 8.233, 0.146], [0.327, 0.639, 5.006], [10.884, 4.694, 1.865], [5.249, 4.229, 5.081], [9.998, 3.714, 6.506], [4.516, 9.835, 7.387], [4.307, 7.943, 0.651], [6.38, 9.692, 3.145], [7.609, 9.946, 10.799], [5.834, 8.253, 5.314], [10.012, 9.846, 9.553], [2.054, 6.825, 9.278], [3.273, 5.7, 4.588], [2.197, 10.79, 6.359], [9.61, 2.34, 1.777], [10.689, 0.072, 2.624], [9.438, 7.292, 8.526], [10.404, 8.904, 6.928], [8.132, 0.247, 2.496], [11.141, 6.761, 10.648], [5.348, 7.266, 2.927], [10.841, 3.36, 10.991], [6.547, 8.381, 7.952], [5.949, 6.143, 6.828], [3.258, 3.036, 3.973], [1.512, 1.51, 2.798], [8.467, 6.523, 10.645], [2.885, 3.995, 6.489], [9.578, 0.192, 0.255], [8.489, 4.46, 0.828]], "Si": [[9.39, 2.509, 7.403], [9.38, 8.081, 2.101], [10.06, 10.135, 7.952], [4.201, 0.188, 0.815], [5.383, 8.62, 3.819], [6.478, 2.147, 7.865], [10.766, 5.66, 3.139], [7.838, 10.291, 3.467], [3.629, 4.191, 5.043], [6.229, 4.654, 6.284], [5.216, 8.981, 8.585], [9.5, 0.743, 1.776], [9.94, 3.71, 1.003], [4.933, 6.683, 1.47], [9.583, 7.517, 6.948], [2.054, 6.64, 4.18], [2.416, 8.946, 3.868], [2.986, 10.267, 7.657], [1.466, 6.816, 10.792], [9.815, 6.375, 9.774], [9.22, 10.032, 10.96], [2.178, 3.184, 7.715], [0.929, 0.511, 6.488], [6.611, 7.591, 6.543], [7.823, 5.946, 0.698], [0.718, 0.289, 3.478], [2.887, 2.325, 2.558], [9.378, 4.928, 5.658], [10.99, 3.628, 9.399], [8.025, 0.243, 6.365], [3.959, 1.384, 9.343]]}}, "structure_relaxed_by_dft": {"cubic_cell_side_angstrom": 11.282, "positions_angstrom": {"B": [[6.292, 10.28, 10.873], [3.177, 8.736, 0.563], [2.806, 4.79, 1.109], [2.802, 7.843, 8.8]], "O": [[8.168, 7.618, 6.138], [10.207, 6.207, 6.213], [1.5, 10.173, 3.449], [2.597, 3.47, 1.438], [5.758, 11.029, 0.61], [7.782, 4.685, 5.846], [3.764, 1.184, 10.917], [3.893, 5.423, 1.646], [5.438, 9.878, 9.873], [3.276, 10.093, 0.836], [7.868, 10.698, 5.001], [7.989, 2.563, 8.237], [3.316, 2.736, 8.753], [1.939, 5.464, 0.28], [1.913, 7.98, 5.143], [8.915, 9.103, 3.242], [8.228, 6.946, 1.881], [3.944, 9.376, 3.923], [0.839, 5.603, 3.995], [1.439, 1.956, 6.975], [6.188, 6.012, 0.69], [3.954, 1.152, 2.128], [8.532, 10.596, 7.577], [6.605, 0.988, 6.706], [5.548, 1.474, 9.016], [11.196, 11.204, 7.581], [2.33, 7.6, 2.86], [4.165, 7.773, 8.945], [2.204, 8.965, 8.274], [9.967, 4.879, 9.138], [9.693, 8.876, 0.727], [5.842, 3.548, 7.405], [10.615, 7.202, 2.684], [1.113, 3.973, 8.67], [10.429, 2.306, 8.602], [9.592, 4.991, 4.05], [3.083, 0.178, 8.695], [9.161, 1.373, 6.24], [1.974, 8.207, 0.139], [0.308, 0.638, 5.002], [10.874, 4.686, 1.856], [5.259, 4.228, 5.072], [10.003, 3.7, 6.495], [4.515, 9.818, 7.371], [4.295, 7.928, 0.653], [6.365, 9.666, 3.126], [7.599, 9.904, 10.803], [5.82, 8.251, 5.31], [10.002, 9.82, 9.533], [2.041, 6.804, 9.253], [3.285, 5.709, 4.591], [2.204, 10.782, 6.337], [9.581, 2.343, 1.77], [10.659, 0.076, 2.613], [9.426, 7.285, 8.489], [10.403, 8.9, 6.895], [8.105, 0.25, 2.485], [11.104, 6.739, 10.625], [5.327, 7.245, 2.932], [10.832, 3.353, 10.967], [6.553, 8.375, 7.94], [5.95, 6.14, 6.826], [3.257, 3.044, 3.968], [1.501, 1.516, 2.808], [8.427, 6.534, 10.603], [2.9, 4.002, 6.485], [9.551, 0.198, 0.242], [8.484, 4.465, 0.801]], "Si": [[9.384, 2.495, 7.386], [9.376, 8.069, 2.099], [10.055, 10.119, 7.936], [4.188, 0.179, 0.833], [5.365, 8.605, 3.814], [6.466, 2.137, 7.863], [10.758, 5.645, 3.134], [7.817, 10.272, 3.456], [3.637, 4.196, 5.037], [6.23, 4.65, 6.285], [5.215, 8.964, 8.572], [9.472, 0.746, 1.763], [9.926, 3.706, 0.992], [4.912, 6.667, 1.474], [9.584, 7.512, 6.914], [2.054, 6.632, 4.181], [2.399, 8.936, 3.864], [2.984, 10.251, 7.64], [1.45, 6.792, 10.766], [9.78, 6.366, 9.743], [9.21, 10.006, 10.939], [2.178, 3.194, 7.701], [0.932, 0.52, 6.477], [6.611, 7.587, 6.528], [7.802, 5.945, 0.683], [0.701, 0.293, 3.474], [2.88, 2.321, 2.563], [9.376, 4.914, 5.648], [10.968, 3.625, 9.374], [8.004, 0.239, 6.351], [3.946, 1.381, 9.34]]}}, "run_times": ["melt and quench on the learned potential PET-MAD-S 1.6 (with VASP's single points, to correct its pressure), 6 runs (98 to 103 atoms): 5,061 to 5,842 s each on 4 vCPUs (AMD EPYC).", "r²SCAN+rVV10 relaxation in VASP, 6 runs (98 to 103 atoms): 313 to 524 s each on 16 vCPUs (AMD EPYC).", "r²SCAN response to a field in VASP, 4 runs (98 to 103 atoms): 1,167 to 2,490 s each on 16 vCPUs (AMD EPYC).", "r²SCAN response to a field in VASP (again, by damped steps, as the Born charges had missed their sum rule), 3 runs (98 to 103 atoms): 1,709 to 2,209 s each on 16 vCPUs (AMD EPYC).", "r²SCAN+rVV10 force constants in VASP, 4 runs (98 to 103 atoms): 345 to 675 s each on 16 vCPUs (AMD EPYC, Intel Xeon).", "r²SCAN+rVV10 elastic constants in VASP, 6 runs (98 to 103 atoms): 654 to 1,177 s each on 16 vCPUs (AMD EPYC).", "HSE06 levels in VASP, 4 runs (98 to 103 atoms): 109 to 163 s each on 16 vCPUs (AMD EPYC, Intel Xeon).", "r²SCAN optical spectrum in VASP, 4 runs (98 to 103 atoms): 344 to 660 s each on 16 vCPUs (AMD EPYC, Intel Xeon)."]}